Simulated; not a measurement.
{"series": "Core levels after adsorption of the monoaminosilanes on amorphous Al₂O₃ with 7.2 OH per nm²", "what_changes": "the amino group", "about": "These values are gathered from the members' own records, and the series may have further members that aren't given here. A pair of members is compared in the methods that have both. The methods disagree on it if two put it in opposite orders, each by more than any stated margin, and it's otherwise too close to tell if one is within that margin. Signs are counted likewise. A percentage is null where the mean size is within the margin. Agreement between methods doesn't show that they're right.", "quantities": [{"quantity": "Si 2p3/2 binding energy from the clean face's vacuum level, in eV", "methods_and_checks": ["Plane-wave PAW DFT in VASP 6.6.1, as the difference of total energies with and without a core hole, corrected on a surface for the hole's periodic images. Each functional takes the same structure, which r²SCAN+rVV10 in our DFT code relaxed, mostly from a learned potential's proposal. Each element's binding energies are tied to one measured line, so the functionals' agreement on their size shows little, and it's their changes between members that test them. The runs have a frozen core, and on our test molecules r²SCAN's 2p shifts of Al, Si, P and S were on average 6 to 7% larger than all-electron PySCF's, by up to 0.6 eV, and some metals' were off by as large a share or more. A small shift whose initial- and final-state parts nearly cancel can be off by a larger one. A member with unlike atoms of an element gives the sort that its note names. Unless the quantity names an element, that atom can be of another element from one member to the next, as the one that binds comes first. Outside metals each face has its own zero, its vacuum level, so a change of binding energy between faces includes that of their potentials, and spectra wouldn't show it as it stands. Members can differ in their site and coverage, and their own records have the known errors."], "members": [{"member": "SiH3(NEt2)", "note": "2p3/2 of Si in SiH3(NEt2), bonded to 3 H and N; its sort is unchecked against measurements", "r²SCAN": 106.76, "HSE06": 106.83, "PBEsol": 106.65}, {"member": "SiH3(NiPr2)", "note": "2p3/2 of Si in SiH3(NiPr2) (which has no bond to the surface), bonded to 3 H and N; its sort is unchecked against measurements", "r²SCAN": 106.16, "HSE06": 106.2, "PBEsol": 106.07}, {"member": "SiH3(NSi2H6)", "note": "2p3/2 of Si in SiH3(NSi2H6) (which has no bond to the surface), bonded to 3 H and N; its sort is unchecked against measurements", "r²SCAN": 105.84, "HSE06": 105.86, "PBEsol": 105.71}], "agreement": {"margin": 0.1, "all methods": {"on_each_member's_sign": {"agree": 3, "disagree": 0}, "on_each_pair's_order": {"agree": 3, "disagree": 0}}, "HSE06 against r²SCAN": {"on_each_member's_sign": {"agree": 3, "disagree": 0}, "on_each_pair's_order": {"agree": 3, "disagree": 0}, "mean_difference": 0.0433, "mean_absolute_difference_as_percent_of_the_mean_size": 0.0, "mean_absolute_difference_in_changes_between_members_as_percent_of_their_mean_size": 5.4}, "PBEsol against r²SCAN": {"on_each_member's_sign": {"agree": 3, "disagree": 0}, "on_each_pair's_order": {"agree": 3, "disagree": 0}, "mean_difference": -0.11, "mean_absolute_difference_as_percent_of_the_mean_size": 0.1, "mean_absolute_difference_in_changes_between_members_as_percent_of_their_mean_size": 4.3}}}, {"quantity": "shift of the named atom's line from the free molecule's, in eV", "methods_and_checks": ["Plane-wave PAW DFT in VASP 6.6.1, as the difference of total energies with and without a core hole, corrected on a surface for the hole's periodic images. Each functional takes the same structure, which r²SCAN+rVV10 in our DFT code relaxed, mostly from a learned potential's proposal. Each element's binding energies are tied to one measured line, so the functionals' agreement on their size shows little, and it's their changes between members that test them. The runs have a frozen core, and on our test molecules r²SCAN's 2p shifts of Al, Si, P and S were on average 6 to 7% larger than all-electron PySCF's, by up to 0.6 eV, and some metals' were off by as large a share or more. A small shift whose initial- and final-state parts nearly cancel can be off by a larger one. A member with unlike atoms of an element gives the sort that its note names. Unless the quantity names an element, that atom can be of another element from one member to the next, as the one that binds comes first. Outside metals each face has its own zero, its vacuum level, so a change of binding energy between faces includes that of their potentials, and spectra wouldn't show it as it stands. Members can differ in their site and coverage, and their own records have the known errors."], "members": [{"member": "SiH3(NEt2)", "note": "2p3/2 of Si in SiH3(NEt2), bonded to 3 H and N; counted from free SiH3(NEt2)'s Si bonded to 3 H and N; its sort is unchecked against measurements", "r²SCAN": 0.22, "HSE06": 0.26, "PBEsol": 0.13}, {"member": "SiH3(NiPr2)", "note": "2p3/2 of Si in SiH3(NiPr2) (which has no bond to the surface), bonded to 3 H and N; counted from free SiH3(NiPr2)'s Si bonded to 3 H and N; its sort is unchecked against measurements", "r²SCAN": -0.25, "HSE06": -0.24, "PBEsol": -0.32}, {"member": "SiH3(NSi2H6)", "note": "2p3/2 of Si in SiH3(NSi2H6) (which has no bond to the surface), bonded to 3 H and N; counted from free SiH3(NSi2H6)'s Si bonded to 3 H and N; its sort is unchecked against measurements", "r²SCAN": -1.31, "HSE06": -1.29, "PBEsol": -1.39}], "agreement": {"margin": 0.1, "all methods": {"on_each_member's_sign": {"agree": 3, "disagree": 0}, "on_each_pair's_order": {"agree": 3, "disagree": 0}}, "HSE06 against r²SCAN": {"on_each_member's_sign": {"agree": 3, "disagree": 0}, "on_each_pair's_order": {"agree": 3, "disagree": 0}, "mean_difference": 0.0233, "mean_absolute_difference_as_percent_of_the_mean_size": 3.9, "mean_absolute_difference_in_changes_between_members_as_percent_of_their_mean_size": 2.0}, "PBEsol against r²SCAN": {"on_each_member's_sign": {"agree": 3, "disagree": 0}, "on_each_pair's_order": {"agree": 3, "disagree": 0}, "mean_difference": -0.08, "mean_absolute_difference_as_percent_of_the_mean_size": 13.5, "mean_absolute_difference_in_changes_between_members_as_percent_of_their_mean_size": 1.3}}}, {"quantity": "N 1s binding energy from the clean face's vacuum level, in eV", "methods_and_checks": ["Plane-wave PAW DFT in VASP 6.6.1, as the difference of total energies with and without a core hole, corrected on a surface for the hole's periodic images. Each functional takes the same structure, which r²SCAN+rVV10 in our DFT code relaxed, mostly from a learned potential's proposal. Each element's binding energies are tied to one measured line, so the functionals' agreement on their size shows little, and it's their changes between members that test them. The runs have a frozen core, and on our test molecules r²SCAN's 2p shifts of Al, Si, P and S were on average 6 to 7% larger than all-electron PySCF's, by up to 0.6 eV, and some metals' were off by as large a share or more. A small shift whose initial- and final-state parts nearly cancel can be off by a larger one. A member with unlike atoms of an element gives the sort that its note names. Unless the quantity names an element, that atom can be of another element from one member to the next, as the one that binds comes first. Outside metals each face has its own zero, its vacuum level, so a change of binding energy between faces includes that of their potentials, and spectra wouldn't show it as it stands. Members can differ in their site and coverage, and their own records have the known errors."], "members": [{"member": "SiH3(NEt2)", "note": "1s of N in SiH3(NEt2), bonded to 2 C and Si, and to Al of the surface; its sort is unchecked against measurements", "r²SCAN": 404.8, "HSE06": 404.9, "PBEsol": 404.89}, {"member": "SiH3(NiPr2)", "note": "1s of N in SiH3(NiPr2) (which has no bond to the surface), bonded to 2 C and Si; its sort is unchecked against measurements", "r²SCAN": 403.65, "HSE06": 403.7, "PBEsol": 403.78}, {"member": "SiH3(NSi2H6)", "note": "1s of N in SiH3(NSi2H6) (which has no bond to the surface), bonded to 3 Si; its sort is unchecked against measurements", "r²SCAN": 402.61, "HSE06": 402.63, "PBEsol": 402.68}], "agreement": {"margin": 0.1, "all methods": {"on_each_member's_sign": {"agree": 3, "disagree": 0}, "on_each_pair's_order": {"agree": 3, "disagree": 0}}, "HSE06 against r²SCAN": {"on_each_member's_sign": {"agree": 3, "disagree": 0}, "on_each_pair's_order": {"agree": 3, "disagree": 0}, "mean_difference": 0.0567, "mean_absolute_difference_as_percent_of_the_mean_size": 0.0, "mean_absolute_difference_in_changes_between_members_as_percent_of_their_mean_size": 3.7}, "PBEsol against r²SCAN": {"on_each_member's_sign": {"agree": 3, "disagree": 0}, "on_each_pair's_order": {"agree": 3, "disagree": 0}, "mean_difference": 0.0967, "mean_absolute_difference_as_percent_of_the_mean_size": 0.0, "mean_absolute_difference_in_changes_between_members_as_percent_of_their_mean_size": 2.7}}}, {"quantity": "C 1s binding energy from the clean face's vacuum level, in eV", "methods_and_checks": ["Plane-wave PAW DFT in VASP 6.6.1, as the difference of total energies with and without a core hole, corrected on a surface for the hole's periodic images. Each functional takes the same structure, which r²SCAN+rVV10 in our DFT code relaxed, mostly from a learned potential's proposal. Each element's binding energies are tied to one measured line, so the functionals' agreement on their size shows little, and it's their changes between members that test them. The runs have a frozen core, and on our test molecules r²SCAN's 2p shifts of Al, Si, P and S were on average 6 to 7% larger than all-electron PySCF's, by up to 0.6 eV, and some metals' were off by as large a share or more. A small shift whose initial- and final-state parts nearly cancel can be off by a larger one. A member with unlike atoms of an element gives the sort that its note names. Unless the quantity names an element, that atom can be of another element from one member to the next, as the one that binds comes first. Outside metals each face has its own zero, its vacuum level, so a change of binding energy between faces includes that of their potentials, and spectra wouldn't show it as it stands. Members can differ in their site and coverage, and their own records have the known errors."], "members": [{"member": "SiH3(NEt2)", "note": "1s of C in SiH3(NEt2), bonded to 2 H, N and C; its sort is unchecked against measurements", "r²SCAN": 291.15, "HSE06": 291.23, "PBEsol": 291.1}, {"member": "SiH3(NiPr2)", "note": "1s of C in SiH3(NiPr2) (which has no bond to the surface), bonded to H, N and 2 C; its sort is unchecked against measurements", "r²SCAN": 290.91, "HSE06": 290.97, "PBEsol": 290.9}], "agreement": {"margin": 0.1, "all methods": {"on_each_member's_sign": {"agree": 2, "disagree": 0}, "on_each_pair's_order": {"agree": 1, "disagree": 0}}, "HSE06 against r²SCAN": {"on_each_member's_sign": {"agree": 2, "disagree": 0}, "on_each_pair's_order": {"agree": 1, "disagree": 0}, "mean_difference": 0.07, "mean_absolute_difference_as_percent_of_the_mean_size": 0.0, "mean_absolute_difference_in_changes_between_members_as_percent_of_their_mean_size": 8.3}, "PBEsol against r²SCAN": {"on_each_member's_sign": {"agree": 2, "disagree": 0}, "on_each_pair's_order": {"agree": 1, "disagree": 0}, "mean_difference": -0.03, "mean_absolute_difference_as_percent_of_the_mean_size": 0.0, "mean_absolute_difference_in_changes_between_members_as_percent_of_their_mean_size": 16.7}}}]}